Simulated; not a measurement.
{"fragment": "SiH3SiHSiH3", "formula": "Si3H7", "covered_by": "Si*, 12 in the cell, or 9.6 a nm²", "face": "tetragonal WSi₂(112)", "about": "Part of a network of reactions for the thermal atomic layer deposition of WSi2 on itself. The slab was cut from the crystal at rev-vdW-DF2's lattice (a = 3.226, c = 7.858 Å), and is 8.4 Å thick, with its lowest 57% of atoms held and Si outermost. In rev-vdW-DF2 it had the lowest surface energy of 19 endings of 9 low-index faces that aren't polar, each in its smallest cell, at chemical potentials midway between those of the film's equilibria with its two neighbouring solids. In rev-vdW-DF2's tests of this slab with Cl, CO and an adatom, a finer k-mesh than the energies' moved an energy of adsorption by up to 0.005 eV (0.3%), a wider cell (where the site was the same) by 0.04 eV (2.4%), and more held layers by 0.09 eV (5.5%), where the percentages are of those energies' mean size. Its outer atoms shift off their symmetric places, in patterns that lie within 0.02 eV a cell of one another. The film is taken to be this form of the crystal, though it may grow in another, or be amorphous.", "method": "Plane-wave PAW DFT in our DFT code. rev-vdW-DF2 made the structures and vibrations, from starts that learned potentials proposed, and r²SCAN+rVV10, optB88-vdW and RPBE are single points on those structures. optB88-vdW is close kin to rev-vdW-DF2, so their agreement shows little. RPBE has no dispersion, so it binds large fragments too weakly, to the slab and to each other. A star marks what is adsorbed. Energies are electronic, with no zero-point energy unless they say so. PET-MAD ran with D3 dispersion. The slab is W24Si60, with its lowest 48 atoms held, in a cell of 1.24 nm² by 27.5 Å, with a dipole correction. Its k-mesh is 2×2 shifted for structures and 3×3 for energies, which are extrapolated from a Gaussian smearing of 0.2 eV. Each energy had a search for lower electronic states. rev-vdW-DF2's also tested for a magnet, and the other methods have spin only where it found one. In a bond or a structure the slab's atoms are marked (s) and the layer's (l), and z is from the slab's highest atom under the layer alone. Atoms count as bonded within 1.22 times the sum of their covalent radii plus 0.1 Å, and hollows of different stacking aren't told apart. Wavenumbers are with the slab held still, so by the reduced mass the stretch of a bond to one of its atoms is too low, by up to about half where that atom is much the lighter. The layer is held still too, so the stretch of a heavy atom's bond to one of its light atoms can be several times too low. The layer serves as the surface. Its atoms stay near their places in the lowest arrangement found in which all touch the slab, and none of the slab's moves by over about 1.8 Å. Each energy is taken against that layer alone. Whatever the equation names is added to the whole layer. Whether such a layer would form, or last at a process's temperature, isn't tested here.", "the_layer_alone_in_rev-vdW-DF2": {"copies_by_their_bonds": {"Si to 1 Si": 4, "Si to 2 Si and 1 W": 3, "Si to 2 Si": 2, "Si to 3 Si and 1 W": 2, "Si to 1 Si and 1 W": 1}, "contacts_of_bonding_length_between_copies": {"Si–Si": 17}, "it_rebuilds_the_face": "It moves atoms of the slab by up to about 0.8 Å."}, "known_errors": ["Against 9 binding energies of H, O and small molecules on Ru, Rh and Ir, derived from measurements, the mean absolute error was 0.33 eV (29% of the mean size) in rev-vdW-DF2, 0.49 (43%) in r²SCAN+rVV10, 0.33 (29%) in optB88-vdW and 0.29 (25%) in RPBE. In rev-vdW-DF2, all of them were too strong. RPBE's error is mostly that of NH₃ and two alkanes, which it binds too weakly or not at all. In rev-vdW-DF2, 7 differences between them of over 0.2 eV (0.61 on average) were 25% off, and 100% had the right sign. So rev-vdW-DF2 missed our pass mark (0.2 eV and 25%, with differences under 50% off and 85% right in sign). Trends between faces are barely tested. No measured case had a halogen, a precursor or a large ligand, or was on Mo or a compound.", "That check is of clean faces. Among spectators only two values were checked, water's binding among O on Ru and CO's barrier to burning among O on Rh (with 0.44 of a layer, against the measured 0.5), and the mean absolute error was 0.18 eV (20% of the mean size) in rev-vdW-DF2, 0.33 (37%) in r²SCAN+rVV10, 0.18 (21%) in optB88-vdW and 0.27 (30%) in RPBE. These are too few for a pass.", "A lower arrangement may exist. A fragment that is no step's reactant has seldom had such a start.", "Of 161 random states and tops on covered faces, a search twice as long from another seed found one lower by over 0.1 eV for 29 (18%), by 1.12 eV at most, and only a higher one for 25. It found one for 1 of the 2 that had none.", "In 14 random cases with no spin in the narrower cells, VASP's r²SCAN+rVV10 gave the saddles' heights over their two ends within 0.008 eV of this program's on average (1.0% of their mean size), and 0.04 eV at worst."], "search": "The learned potential PET-MAD relaxed 112 starts, and then 64 changes to the lowest. Another learned potential relaxed the lowest again, with more starts. DFT relaxed 5 of the proposed structures.", "reaction": "3 SiH4(g) → SiH3SiHSiH3* + 2.5 H2(g)", "its_energy_eV": {"covered": {"rev-vdW-DF2": -1.11, "r²SCAN+rVV10": -1.22, "optB88-vdW": -0.95, "RPBE": -0.06, "range": "1.16 eV, 139% of their mean size (0.27 eV without RPBE)", "signs": "agree"}, "clean": {"rev-vdW-DF2": -1.13, "r²SCAN+rVV10": -1.15, "optB88-vdW": -1.16, "RPBE": -0.31}}, "rise_from_the_clean_face_eV": {"rev-vdW-DF2": 0.03, "r²SCAN+rVV10": -0.07, "optB88-vdW": 0.21, "RPBE": 0.25, "range": "0.32 eV, 229% of their mean size (0.28 eV without RPBE)", "signs": "differ"}, "in_rev-vdW-DF2": {"bonded": "Si to 1 Si", "bonded_on_the_clean_face": "Si to 1 Si", "bonds_to_the_slab_Å": {"Si5–Si(l)": [2.34]}, "own_bonds_Å": {"Si1–H2": 1.51, "Si1–H3": 1.49, "Si1–H4": 1.5, "Si1–Si5": 2.36, "Si5–H6": 1.5, "Si5–Si7": 2.35, "Si7–H8": 1.5, "Si7–H9": 1.5, "Si7–H10": 1.5}, "bader_charge_e": 0.06, "bader_charges_e": {"Si1": 1.96, "Si5": 0.68, "Si7": 1.93}, "work_function_eV": {"the_layer_alone": 4.85, "with_it": 4.5}, "wavenumbers_cm-1": "46 61 68 87 95 113 125 130 266 373 411 433 479 504 529 614 657 802 827 882 888 890 898 2072 2077 2110 2128 2130 2142 2157", "structure_Å": "Si1 0.00 0.00 3.28; H2 0.20 0.14 1.80; H3 0.53 1.23 3.95; H4 0.76 -1.20 3.75; Si5 -2.31 -0.26 3.67; H6 -2.66 0.13 5.08; Si7 -3.04 -2.45 3.22; H8 -2.79 -2.74 1.77; H9 -4.51 -2.58 3.48; H10 -2.31 -3.47 4.03; Si(l) -3.36 1.07 2.06"}, "doubts": ["Some of these results are doubtful; see the notes after them."], "notes_on_the_results": {"doubts": ["SiH3SiHSiH3* moves distant atoms of the slab or the layer by up to 0.68 Å, so its energy may include a change of the face itself."]}, "run_times": ["a search for a fragment's layers with the learned potential PET-MAD (113 atoms): 3,032 s on 16 vCPUs (AMD EPYC).", "anneals by molecular dynamics, and relaxations with a learned potential, and not DFT (96 atoms): 96 s on one shared H100.", "relaxations with a learned potential, and not DFT, 2 runs (96 to 106 atoms): 2 to 32 s each on one shared H100.", "rev-vdW-DF2 relaxation of a slab in our DFT code, 10 runs (96 to 106 atoms): 116 to 189 s each on 16 vCPUs (AMD EPYC, Intel Xeon).", "rev-vdW-DF2 single point on a slab in our DFT code, with a search for lower electronic states, 4 runs (96 to 106 atoms): 27 to 480 s each on 16 vCPUs (AMD EPYC, Intel Xeon).", "a search for a fragment's poses with the learned potential PET-MAD (106 atoms): 669 s on 16 vCPUs (AMD EPYC).", "r²SCAN+rVV10 single point on a slab in our DFT code, with a search for lower electronic states, 2 runs (96 to 106 atoms): 160 to 176 s each on 16 vCPUs (AMD EPYC).", "optB88-vdW single point on a slab in our DFT code, with a search for lower electronic states, 2 runs (96 to 106 atoms): 40 to 55 s each on 16 vCPUs (AMD EPYC).", "RPBE single point on a slab in our DFT code, with a search for lower electronic states, 2 runs (96 to 106 atoms): 35 to 36 s each on 16 vCPUs (AMD EPYC).", "rev-vdW-DF2 force constants of an adsorbate by finite differences in our DFT code, 2 runs (106 atoms): 362 to 476 s each on 16 vCPUs (AMD EPYC)."]}